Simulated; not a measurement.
{"formula": "Ca2B6O11", "space_group": "P2_1/c", "property": "point defect", "of": {"defect": "Be on B's site", "site": ["B", "4e", 0.0092, 0.2495, 0.9881]}, "method": {"name": "r²SCAN supercell at one k-point, searched from several starting structures in PBEsol, corrected for its size, and set against HSE06's band edges", "program": "VASP 6.6.1, with our DFT code for the band edges and the permittivity, and pydefect 0.10.1 for the correction", "known_error": "Twenty-four acceptors' levels were 0.26 eV from measured ones on average, and mostly too deep, and localised holes were up to 0.8 eV too deep; formation energies were 0.5 eV off for Schottky and Frenkel pairs, nearly all in halides, and a like calculation of neutral oxygen vacancies was 0.8 eV off."}, "notes": ["Charges from +1 to −1 were calculated, in a supercell of 76 atoms whose images lie 8.6 Å apart. There, at one mean-value k-point, away from Γ, VASP relaxed ten defect structures with PBEsol, and then, with r²SCAN, the best at each charge that the defect held. A relaxation stops, often at its first step in the second functional, once it is predicted to gain under 4 meV more in the first or 8 meV in the second, and that gain is counted. One that runs out of steps may have up to 50 meV left. The size correction (after Kumagai and Oba) uses a static permittivity of 6.6 to 7.3 by axis. Of three sites it is on the one that is lowest at a charge of −1, by 0.03 and 0.19 eV in PBEsol. Its other charges were started only there, and on another site its levels may differ. Of the six sites that B has, only three were calculated.", "The remaining notes are on the crystal's structure and ground state.", "The gap in r²SCAN is typically 20 to 30% too narrow, by our tests."], "caution": "Some of these results are doubtful; see the notes after them.", "values": {"host_band_gap_eV": 7.52, "stable_charges": [0, -1], "further_charges_may_be_stable": true, "transition_levels": [{"charges": "0/-1", "above_valence_band_eV": 2.2, "below_conduction_band_eV": 5.32, "kind": "hole localised at the defect"}], "formation_energy_with_fermi_level_at_valence_band_top_eV": {"0": 1.27, "-1": 3.47}, "formation_energy_with_fermi_level_in_mid_gap_eV": -0.29, "growth_for_these_energies": {"favours_the_defect": "most", "chemical_potentials_from_elements_at_0_K_eV": {"Be": -4.87, "B": -4.95}, "in_equilibrium_with": ["O₂ gas at 1000 K and 1 bar", "solid CaBeB₂O₅ from the Materials Project"]}, "unpaired_electrons": {"0": 1, "-1": 0}, "capture_of_a_carrier": {"charge_before": 0, "captures": "electron", "zero_phonon_line_eV": 5.32, "relaxation_energy_eV": 1.4, "mean_phonon_energy_meV": 108, "huang_rhys_factor": 13.0, "classical_barrier_to_nonradiative_capture_eV": 2.75, "emission_peak_if_radiative_eV": 3.92, "emission_width_at_300_K_eV": 0.93}}, "structure": {"cell": {"a": 8.568, "b": 10.724, "c": 8.631, "beta": 111.31}, "sites": [["Ca", "4e", 0.0251, 0.0085, 0.2814], ["Ca", "4e", 0.4157, 0.1615, 0.6406], ["B", "4e", 0.0092, 0.2495, 0.9881], ["B", "4e", 0.196, 0.237, 0.3073], ["B", "4e", 0.24, 0.6157, 0.6212], ["B", "4e", 0.2852, 0.6554, 0.1006], ["B", "4e", 0.287, 0.0635, 0.9599], ["B", "4e", 0.4163, 0.08, 0.267], ["O", "4e", 0.0709, 0.1988, 0.1543], ["O", "4e", 0.0803, 0.6527, 0.6261], ["O", "4e", 0.1142, 0.6351, 0.0287], ["O", "4e", 0.1437, 0.195, 0.4448], ["O", "4e", 0.2199, 0.5506, 0.463], ["O", "4e", 0.2239, 0.1241, 0.8075], ["O", "4e", 0.326, 0.5352, 0.7647], ["O", "4e", 0.3458, 0.7264, 0.6376], ["O", "4e", 0.362, 0.1803, 0.3462], ["O", "4e", 0.3983, 0.5582, 0.1378], ["O", "4e", 0.3997, 0.1189, 0.0959]], "relaxed_in": "r²SCAN", "starting_structure": "a calculated one from the Materials Project"}, "ground_state": {"method": "r²SCAN", "program": "our DFT code", "energy_above_hull_meV_per_atom": 0, "magnetic_order": "none"}, "notes_on_the_results": {"notes": ["Aligned by the mean electrostatic potential, HSE06's valence-band top lies 0.86 eV below r²SCAN's, and its conduction-band bottom 0.35 eV above r²SCAN's, whose gap is 6.31 eV with the supercell's settings. Unless it is said below, a deep level stays put while those edges move, so its depth changes by that edge's shift.", "At the level (0/−1) the hole is localised on a single O (one with 1 B, 1 Be and 1 Ca neighbours). Its energy is taken from the orbital that it empties, in the distorted cell with that orbital filled, since r²SCAN would spread it out, and moves with the valence-band top from r²SCAN to HSE06. It isn't known whether the defect can turn positive, since no starting structure put a second hole into the first one's distortion.", "At a charge of −1, it has 4 O at 1.56 to 1.75 Å, where B had 4 O at 1.44 to 1.60 Å. At a charge of 0 the defect has the localised hole. 80% of its orbital is on one O, with 6% on another O nearby. The first O's bond to B, of 1.39 Å, lengthens by 0.09 Å, its bond to Be, of 1.58 Å, lengthens by 0.10 Å, and its bond to Ca, of 2.24 Å, lengthens by 0.21 Å.", "At a charge of 0 the defect can capture an electron from the conduction-band bottom, which frees 5.32 eV. The atoms then move, by 1.7 amu^½ Å in mass-weighted distance, and give 1.40 eV to phonons, so the emission peaks at 3.92 eV. Of that relaxation, 0.44 eV is the correction for the cell's size, mostly for the ions' polarisation beyond it. The motion and its forces are only those within the cell. By the forces that set off that motion, the phonons' mean energy is 108 meV, and so the Huang–Rhys factor is 13. That makes the band 0.91 eV wide at half its height in the cold, and 0.93 eV at 300 K. The two states' parabolas cross 2.8 eV up, which is the classical barrier to capture without light. Any error in HSE06's gap passes into these energies. Stiff modes rule the phonons' mean energy, so the Huang–Rhys factor is a lower bound. The electron is taken from its band's edge, though by this method it first traps itself in this crystal, by 1.54 eV, which would lower the zero-phonon line by as much. In our tests in GaN, this method's emission peaks were 0.15 to 0.9 eV too low.", "These further numbers aren't settled. A state at a charge of +1 isn't counted, since this method can't put a further, loosely held hole on the same footing as the trapped first one. If it is counted, then by r²SCAN's own states, at +1, 0 and −1, without the trapped one, (+1/0) lies 0.34 eV above the valence-band top.", "By this method a hole also traps itself in the perfect crystal, by 0.97 eV, so no more than the rest of its depth binds it to the defect.", "O₂ is taken as no richer than at 1000 K and 1 bar, and all else is at 0 K. With the Fermi level less than 4.05 eV below the conduction-band bottom its energy is below zero, so it would form until it had pushed the Fermi level back.", "Only the nearest neighbours are listed, so longer bonds may be left out. HSE06 often makes so wide a gap too narrow, by a few tenths of an eV or, in the widest, by over 2 eV, so levels may lie further from one edge or both than is given, and one just inside the true gap may be missed. The edges' error also passes into the formation energies of charged states, and of those with a shallow or localised carrier."]}, "run_times": {"this_property": ["Our DFT code, r²SCAN single point (76 atoms, 16 k-points): 23 s on 16 vCPUs (Intel Xeon).", "Our DFT code, HSE06 single point (76 atoms, 8 k-points): 2.4 min on 32 vCPUs (Intel Xeon).", "Our DFT code, r²SCAN single point with band energies (76 atoms, 36 k-points, bands at 4 k-points): 23 s on 16 vCPUs (Intel Xeon).", "Our DFT code, r²SCAN DFPT Γ-point phonons, permittivity and Born charges with their ground state (76 atoms, 16 k-points, further k-points of its own for the field's response): 12 min on 16 vCPUs (Intel Xeon).", "pydefect, finite-size charge corrections, 19 runs: 2 to 6 s each on 4 vCPUs (AMD EPYC), summing to 54 s.", "Its runs, timed or not, include those on the perfect crystal, and any on an element, but not those behind its hull of competing phases."]}}